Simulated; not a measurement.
{"formula": "NiCu9Au2", "space_group": "P-1", "property": "orbital make-up of the electronic states", "method": {"name": "r²SCAN, with Löwdin's projections of the states", "program": "our DFT code", "known_error": "In our tests on 61 crystals, our DFT code and VASP agreed within 0.05 eV on a centre and 1 point on a share nine times in ten, but another choice of orbitals often changes a share by 10 to 60% of itself, and typically moves a centre by 0.1 eV, or by 0.3 for an early metal's d and 0.7 for a metal's p."}, "notes": ["Our DFT code projects the states on free atoms' orbitals, made orthogonal by Löwdin's method, and our own script averages over energy, so counts and shares are approximate.", "A shell's centre is the mean energy of the middle 80% of its filled states, over all its element's atoms, and its marks are the means around their 10% and 90% points. Its count includes its share of the bonds, so a formally empty shell has one too.", "Energies are from the Fermi level, and states are counted down to −12 eV. A shell may have gaps between its marks, so its centre is a mean and needn't be a level. Weight in a distant band can pull a mark far out, and the centre too.", "Densities of states are of both spins, and are converged to about 5%, except beside narrow peaks and in dips. Those at the Fermi level are averaged over about 0.1 eV, so beside a steep edge they take in its tail.", "These states are calculated without spin–orbit coupling, which would split Au 5d."], "caution": "Some of these results are doubtful; see the notes after them.", "structure": {"cell": {"a": 4.445, "b": 5.904, "c": 6.362, "alpha": 68.25, "beta": 88.24, "gamma": 74.72}, "sites": [["Ni", "1a", 0, 0, 0], ["Cu", "1h", 0.5, 0.5, 0.5], ["Cu", "2i", 0.0873, 0.2364, 0.5887], ["Cu", "2i", 0.2396, 0.7689, 0.7398], ["Cu", "2i", 0.3366, 0.9924, 0.3349], ["Cu", "2i", 0.4188, 0.2329, 0.9175], ["Au", "2i", 0.1779, 0.5003, 0.1735]], "relaxed_in": "r²SCAN", "starting_structure": "a calculated one from the Alexandria database"}, "values": {"filled_shells": {"Ni 3d": {"electrons_per_atom": 9.0, "centre_eV": -1.34, "lower_mark_eV": -3.4, "upper_mark_eV": -0.6}, "Cu 3d": {"electrons_per_atom": 9.8, "centre_eV": -2.82, "lower_mark_eV": -4.4, "upper_mark_eV": -1.6}, "Au 5d": {"electrons_per_atom": 9.7, "centre_eV": -5.23, "lower_mark_eV": -6.6, "upper_mark_eV": -2.3}}, "states_at_the_fermi_level_per_eV_per_atom": 0.28, "mean_states_per_eV_per_atom_in_ranges_from_the_fermi_level": {"−1.5 to 0 eV": 0.78, "−0.3 to 0 eV": 0.32, "0 to 0.3 eV": 0.28, "0 to 1.5 eV": 0.28}, "shares_at_the_fermi_level_percent": {"Cu 3d": 24, "Ni 3d": 19, "Au 5d": 4, "the rest": 53}, "states_at_the_fermi_level_per_eV_per_atom_of_its_element": {"Ni 3d": 0.64, "Cu 3d": 0.089, "Au 5d": 0.07}}, "ground_state": {"method": "r²SCAN", "program": "our DFT code", "energy_above_hull_meV_per_atom": 28, "magnetic_order": "none"}, "notes_on_the_results": {"notes": ["Within 1.5 eV of the Fermi level the density of states, per eV and atom and averaged over about 0.1 eV, is highest (1.41) at −0.90 eV. Within 1.5 eV of the Fermi level it is lowest (0.26) at the upper end of that range.", "The rest of the states lies in shells that aren't named, such as most elements' outer s, or in no orbital, as between the atoms. At the Fermi level it is so large that the named shells are a poor description. Most metals' empty p shells aren't projected on, so their neighbours' counts and shares take in part of that weight."]}, "run_times": {"this_property": ["Our DFT code, r²SCAN single point with density of states (12 atoms, 336 k-points, 2,145-point k-mesh for the density of states): 2.6 min on 16 vCPUs (Intel Xeon)."]}}